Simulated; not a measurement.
{"formula": "SrPdF6", "space_group": "R-3", "property": "electronic permittivity and Born charges", "method": {"name": "HSE06 perturbation theory, with the ions held, on the structure from r²SCAN", "program": "dft", "known_error": "In our tests of HSE06 on 19 crystals without moments, the electronic permittivity was typically 2% from the measured one, and at worst 35% too low."}, "notes": ["The indices and the reflectance, at normal incidence, hold well below the gap and above the vibrations, and the polarisability is by Clausius and Mossotti's relation. A single permittivity is a mean over directions, and the single index and the reflectance follow from the mean electronic permittivity. The principal indices are listed lowest first, and the birefringence is their spread.", "Tensors have x along a and y in the plane of a and b, and a Born tensor is that of the atom at its site's listed position, with a row for each direction of the field.", "The structure's stability wasn't tested in HSE06.", "The remaining notes are on the crystal's structure and ground state.", "In our tests on compounds of Rh, Ir, Pd, Pt or Au with oxygen or a halogen, the gap in r²SCAN was typically 30 to 50% narrower than HSE06's, which may itself be too wide."], "caution": "The crystal's structure or ground state is in some doubt; see the notes after the results.", "structure": {"cell": {"a": 5.281, "c": 15.099}, "sites": [["Sr", "3a", 0, 0, 0], ["Pd", "3b", 0, 0, 0.5], ["F", "18f", 0.0352, 0.3088, 0.4254]], "relaxed_in": "r²SCAN", "starting_structure": "a calculated one, made by putting other elements into a structure from the Materials Project or the Crystallography Open Database and relaxing it with the learned potential PET-OMat"}, "values": {"electronic_permittivity": 2.43, "refractive_index": 1.56, "principal_refractive_indices": [1.552, 1.552, 1.574], "birefringence": 0.021, "reflectance_below_the_gap": 0.048, "electronic_polarisability_Å3_per_formula_unit": 9.38, "electronic_permittivity_tensor": [[2.41, 0, 0], [0, 2.41, 0], [0, 0, 2.48]], "born_charges_e": [{"site": "Sr", "mean": 2.7, "tensor": [[2.58, 0.39, 0], [-0.39, 2.58, 0], [0, 0, 2.93]]}, {"site": "Pd", "mean": 3.02, "tensor": [[2.99, -0.13, 0], [0.13, 2.99, 0], [0, 0, 3.09]]}, {"site": "F", "mean": -0.95, "tensor": [[-0.85, 0.35, -0.46], [0.43, -1.0, 0.61], [-0.49, 0.5, -1.0]]}]}, "ground_state": {"method": "r²SCAN", "program": "dft", "energy_above_hull_meV_per_atom": 37, "magnetic_order": "none"}, "notes_on_the_results": {"notes": ["The remaining notes are on the crystal's structure and ground state.", "The crystal lies 37 meV per atom above another structure of this formula, one built by analogy with a form of BaIrF₆, in space group R-3 too but with its atoms arranged differently."]}, "run_times": {"this_property": ["HSE06 single point (8 atoms, 50 k-points): 7 s on 16 vCPUs (AMD EPYC).", "HSE06 DFPT permittivity and Born charges with their ground state (8 atoms, 50 k-points, further k-points of its own for the field's response): 26 s on 16 vCPUs (AMD EPYC).", "Together these used 8.8 vCPU-minutes."]}}